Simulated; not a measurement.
{"material": "amorphous SiO₂/largely crystalline HfO₂ with an oxide layer of 75% Sn and 25% Ge", "family": "dipole layers between amorphous silica and largely crystalline hafnia", "design": {"dopant": "Sn", "codopant": "Ge", "share": 25}, "added_cations_1e14_per_cm2": {"Ge": 1.81, "Sn": 5.44}, "method": "Learned potentials made this structure. NEP89 quenched the two films, and PET-MAD relaxed them, and then, with every mass set to 25 u, melted the middle of the stack at 5000 K, held it at 3200 K for 4.5 ps, cooled it to 1400 K in 9 ps and then to 100 K, and relaxed it. r²SCAN at 500 eV (PAW, Γ point, dipole correction) then relaxed it for up to 12 steps, towards 0.12 eV/Å. Atoms tagged 0 stayed where the potentials put them, and those tagged 2 moved as one body. The undoped stacks' and crystalline oxides' values were calculated beforehand in the DFT code, with the same PAW files. A threshold shift is the vacuum step of a blank, which is the same stack with a layer of HfO₂, less this stack's.", "check_against_measurements": "This method missed its check: for six elements, differences between mean shifts were 0.32 V off, where 0.25 was allowed and predicting no change gives 0.44. That supports a large change's direction, and not its size. The other quantities are unchecked. No measured shift was compared for Ge. No measured shift was compared for Sn.", "limits": "There is no silicon channel, gate metal or fixed charge, and the layer was put at the interface by hand. The potentials have no explicit long-range electrostatics. PET-MAD's energies favour large dipoles more than r²SCAN's do, so it probably exaggerates differences between layers. The slab's free faces can set its gap. The melt's height is fixed by an assumed volume for each oxide, which the added thickness mostly repeats.", "note": "This is one small glass. Its step scatters from glass to glass by 0.6 to 1.2 V, depending on the layer, so only the mean of many is a prediction. A state's shares are as the DFT code divides it among the atoms, and another division would give other shares.", "zero_of_the_shifts": "The blank only adds HfO₂ to HfO₂, which should shift nothing, yet its vacuum step lies 0.26 ± 0.05 V from that of the stack with no layer, for an unknown cause. So the zero of these shifts is unsure by about that much, and those from the blank were mostly more negative than the measured ones.", "threshold_shift_of_all_cells_V": {"mean": 0.03, "standard_error": 0.074, "cells": 123, "mean_from_the_stack_with_no_layer": 0.295}, "r2SCAN": {"vacuum_step_hafnia_less_silica_eV": -1.179, "slab_gap_eV": 3.038, "highest_filled_state_shares": {"Si": 0.01, "O": 0.95, "Hf": 0.04, "Sn": 0.0, "Ge": 0.0}, "lowest_empty_state_shares": {"Si": 0.03, "O": 0.58, "Hf": 0.03, "Sn": 0.33, "Ge": 0.04}, "threshold_shift_V": -0.239, "largest_force_left_eV_per_angstrom": 0.081, "dopants": {"Ge": {"effective_coordination_number": 4.03, "oxygen_bond_angstrom": 1.771, "share_of_its_oxygens_on_Si": 0.62, "share_of_its_oxygens_on_Hf": 0.25}, "Sn": {"effective_coordination_number": 5.02, "oxygen_bond_angstrom": 2.026, "share_of_its_oxygens_on_Si": 0.16, "share_of_its_oxygens_on_Hf": 0.68}}, "Si_O_Si_bridges": 41, "oxygens_on_one_Si": 14, "O_O_bonds": 0}, "structure_from_the_learned_potentials": {"cell_angstrom": [10.5, 10.5, 29.0], "elements": "Si O O Si Si Si Si O O Si Si O Si O O O O O O Si O O Si O O O O Si O Si O Si O O O O O O Si O O O Si O Si O Si Si O Si O Si Si O O Si O O O O O O O Si O Si O O O O O O O O O Hf Hf Hf O O O Hf O Hf O Hf O Hf Hf Hf O O O Hf O O Hf Hf O O Hf Hf O O O Hf O O Hf O O Hf O O O O O Hf Hf O O Hf O O Hf O O Hf Hf O O O O O O O O O O O Hf O O O O Sn Sn Sn O Sn O O O O O O O Ge O O Sn O O O O Sn Ge O", "tags": "000110000011010101110110011001011111011101001111100011011110010010101010121212222212222122112112112121211122111211212122112212222111211211211122111111111111111111111111", "positions_angstrom": [[0.76, 0.581, 5.756], [4.452, 4.374, 7.922], [8.65, 3.185, 6.645], [0.394, 4.455, 12.765], [7.572, 5.965, 10.522], [4.683, 7.5, 6.455], [5.706, 1.906, 5.848], [0.191, 9.733, 6.462], [2.17, 0.05, 5.103], [8.631, 1.666, 6.056], [5.022, 7.196, 11.584], [4.098, 7.433, 10.302], [9.533, 9.768, 7.605], [3.986, 3.604, 12.851], [4.379, 6.017, 5.842], [9.277, 1.971, 9.969], [1.183, 1.844, 6.681], [1.198, 0.773, 10.483], [6.206, 6.151, 11.332], [4.044, 3.337, 16.43], [5.341, 3.475, 5.584], [5.541, 10.319, 9.588], [9.372, 5.035, 16.551], [3.704, 10.429, 7.358], [3.813, 7.754, 7.811], [3.482, 10.132, 11.368], [10.309, 3.807, 11.41], [9.352, 4.511, 7.249], [2.787, 3.875, 5.945], [9.248, 3.58, 10.221], [4.206, 8.718, 5.465], [3.399, 4.868, 12.045], [9.934, 10.005, 9.165], [1.849, 5.042, 12.394], [5.684, 0.852, 12.116], [1.22, 10.305, 13.931], [7.197, 1.58, 5.306], [5.593, 8.707, 11.871], [3.11, 4.572, 8.951], [4.063, 6.284, 12.549], [8.646, 0.603, 7.298], [2.035, 3.317, 18.346], [1.56, 3.396, 6.892], [2.054, 3.38, 8.438], [3.01, 7.572, 9.154], [3.619, 4.451, 10.476], [9.08, 6.955, 12.833], [2.543, 10.496, 10.092], [2.212, 8.993, 9.415], [7.62, 7.162, 7.604], [9.89, 1.242, 5.063], [4.726, 0.668, 8.388], [5.103, 10.132, 11.214], [5.152, 2.751, 15.31], [8.622, 8.436, 7.601], [10.087, 0.602, 10.36], [7.256, 6.675, 9.096], [3.464, 1.15, 9.346], [9.976, 5.666, 13.271], [9.582, 4.357, 8.845], [0.354, 4.46, 6.613], [9.082, 6.385, 15.807], [4.675, 0.869, 5.128], [4.265, 4.461, 6.297], [9.567, 0.148, 11.824], [3.661, 10.243, 5.733], [2.35, 6.066, 8.935], [8.454, 5.859, 7.02], [9.104, 0.308, 14.625], [5.608, 1.663, 7.465], [7.838, 4.341, 10.587], [6.298, 7.531, 6.717], [2.278, 5.025, 20.194], [6.561, 1.54, 23.935], [7.6, 8.512, 20.182], [5.123, 1.539, 22.409], [6.238, 5.26, 18.244], [10.378, 5.034, 22.405], [6.235, 10.288, 22.122], [9.006, 5.033, 23.873], [3.709, 6.794, 21.93], [10.373, 1.538, 22.406], [4.369, 2.463, 17.793], [5.121, 8.54, 22.415], [3.707, 10.292, 21.927], [7.708, 10.287, 23.507], [8.968, 3.279, 21.922], [3.443, 6.704, 19.818], [7.711, 6.787, 23.508], [7.712, 3.284, 23.505], [2.367, 1.458, 20.016], [5.168, 7.077, 15.359], [3.75, 8.544, 23.887], [0.823, 4.96, 18.766], [7.239, 2.957, 13.625], [8.961, 6.789, 21.923], [3.419, 10.238, 19.802], [8.738, 10.345, 19.876], [1.309, 8.539, 23.934], [9.993, 5.081, 20.345], [2.458, 6.789, 23.512], [8.463, 3.519, 19.768], [6.244, 3.287, 22.114], [7.354, 5.255, 20.083], [4.81, 10.178, 18.348], [3.487, 3.219, 19.752], [0.995, 3.286, 22.114], [6.567, 5.035, 23.935], [7.188, 7.025, 15.447], [7.326, 8.886, 15.98], [10.099, 3.19, 18.646], [2.46, 3.287, 23.508], [6.791, 3.341, 18.407], [10.126, 8.72, 20.104], [0.988, 6.789, 22.121], [4.809, 8.478, 20.332], [0.986, 10.29, 22.121], [8.69, 6.786, 19.742], [2.456, 10.29, 23.511], [9.002, 8.539, 23.878], [4.286, 4.867, 16.939], [6.142, 1.399, 18.504], [3.751, 1.539, 23.884], [3.716, 3.285, 21.926], [3.64, 6.894, 16.461], [6.236, 6.79, 22.124], [1.315, 5.036, 23.934], [10.372, 8.54, 22.407], [5.127, 5.036, 22.41], [7.646, 6.969, 13.556], [10.284, 6.799, 18.449], [7.24, 1.41, 16.593], [8.958, 10.29, 21.92], [1.872, 10.263, 18.067], [4.887, 1.595, 20.22], [6.562, 8.538, 23.937], [10.231, 1.282, 20.358], [7.253, 7.065, 18.079], [1.309, 1.542, 23.936], [4.776, 4.978, 19.856], [0.802, 1.595, 18.655], [2.218, 6.578, 18.102], [3.755, 5.038, 23.879], [9.001, 1.534, 23.88], [8.703, 5.02, 18.05], [7.254, 3.121, 15.594], [0.867, 8.44, 18.435], [1.445, 10.104, 15.885], [2.68, 8.564, 16.069], [6.114, 8.604, 18.759], [9.171, 3.569, 15.818], [2.688, 3.289, 15.577], [0.571, 4.752, 16.57], [0.837, 1.591, 16.382], [0.559, 3.314, 13.913], [7.321, 10.15, 18.312], [6.806, 4.985, 16.208], [0.917, 3.204, 15.612], [8.796, 6.767, 11.225], [9.658, 0.391, 18.109], [5.436, 2.43, 13.221], [10.426, 9.018, 16.614], [4.736, 7.13, 18.162], [7.615, 1.602, 19.956], [2.342, 8.483, 19.875], [8.578, 10.282, 16.478], [10.052, 10.022, 13.388], [9.917, 8.291, 13.18]]}, "structure_after_r2SCAN": {"cell_angstrom": [10.5, 10.5, 29.0], "elements": "Si O O Si Si Si Si O O Si Si O Si O O O O O O Si O O Si O O O O Si O Si O Si O O O O O O Si O O O Si O Si O Si Si O Si O Si Si O O Si O O O O O O O Si O Si O O O O O O O O O Hf Hf Hf O O O Hf O Hf O Hf O Hf Hf Hf O O O Hf O O Hf Hf O O Hf Hf O O O Hf O O Hf O O Hf O O O O O Hf Hf O O Hf O O Hf O O Hf Hf O O O O O O O O O O O Hf O O O O Sn Sn Sn O Sn O O O O O O O Ge O O Sn O O O O Sn Ge O", "tags": "000110000011010101110110011001011111011101001111100011011110010010101010121212222212222122112112112121211122111211212122112212222111211211211122111111111111111111111111", "positions_angstrom": [[0.76, 0.581, 5.756], [4.452, 4.374, 7.922], [8.65, 3.185, 6.645], [0.469, 4.306, 12.71], [7.596, 5.892, 10.489], [4.683, 7.5, 6.455], [5.706, 1.906, 5.848], [0.191, 9.733, 6.462], [2.17, 0.05, 5.103], [8.631, 1.666, 6.056], [5.07, 7.158, 11.557], [4.186, 7.394, 10.249], [9.533, 9.768, 7.605], [4.137, 3.601, 12.846], [4.379, 6.017, 5.842], [9.282, 1.917, 9.95], [1.183, 1.844, 6.681], [1.226, 0.756, 10.489], [6.258, 6.107, 11.344], [4.122, 3.049, 16.32], [5.341, 3.475, 5.584], [5.548, 10.281, 9.545], [9.5, 4.764, 16.452], [3.704, 10.429, 7.358], [3.813, 7.754, 7.811], [3.53, 10.116, 11.369], [10.379, 3.73, 11.329], [9.352, 4.511, 7.249], [2.787, 3.875, 5.945], [9.261, 3.526, 10.193], [4.206, 8.718, 5.465], [3.472, 4.814, 12.024], [9.976, 9.982, 9.145], [1.926, 4.918, 12.408], [5.766, 0.817, 12.032], [1.306, 10.141, 13.853], [7.197, 1.58, 5.306], [5.634, 8.668, 11.844], [3.12, 4.557, 8.951], [4.075, 6.262, 12.496], [8.646, 0.603, 7.298], [2.144, 3.027, 18.228], [1.56, 3.396, 6.892], [2.054, 3.38, 8.438], [3.037, 7.553, 9.164], [3.663, 4.394, 10.459], [9.207, 6.82, 12.738], [2.576, 10.48, 10.105], [2.246, 8.971, 9.449], [7.62, 7.162, 7.604], [9.89, 1.242, 5.063], [4.726, 0.668, 8.388], [5.147, 10.087, 11.175], [5.254, 2.476, 15.213], [8.622, 8.436, 7.601], [10.119, 0.568, 10.345], [7.25, 6.639, 9.086], [3.482, 1.152, 9.356], [10.042, 5.51, 13.211], [9.582, 4.357, 8.845], [0.354, 4.46, 6.613], [9.192, 6.111, 15.71], [4.675, 0.869, 5.128], [4.265, 4.461, 6.297], [9.606, 0.062, 11.789], [3.661, 10.243, 5.733], [2.366, 6.05, 8.96], [8.454, 5.859, 7.02], [9.132, 0.006, 14.528], [5.608, 1.663, 7.465], [7.837, 4.259, 10.567], [6.298, 7.531, 6.717], [2.394, 4.75, 20.068], [6.68, 1.242, 23.811], [7.716, 8.205, 20.044], [5.242, 1.241, 22.285], [6.33, 4.958, 18.133], [10.498, 4.737, 22.281], [6.355, 9.99, 21.998], [9.125, 4.736, 23.749], [3.829, 6.497, 21.806], [10.492, 1.241, 22.282], [4.478, 2.185, 17.682], [5.24, 8.243, 22.291], [3.827, 9.994, 21.803], [7.828, 9.99, 23.383], [9.087, 2.981, 21.798], [3.56, 6.427, 19.696], [7.83, 6.489, 23.383], [7.831, 2.986, 23.381], [2.485, 1.162, 19.879], [5.287, 6.796, 15.248], [3.869, 8.246, 23.763], [0.941, 4.674, 18.652], [7.363, 2.855, 13.566], [9.081, 6.491, 21.798], [3.538, 9.954, 19.683], [8.849, 10.049, 19.769], [1.428, 8.242, 23.81], [10.108, 4.781, 20.224], [2.578, 6.491, 23.388], [8.587, 3.22, 19.647], [6.364, 2.99, 21.99], [7.462, 4.94, 19.96], [4.92, 9.894, 18.222], [3.593, 2.929, 19.631], [1.114, 2.989, 21.99], [6.686, 4.737, 23.811], [7.306, 6.756, 15.37], [7.396, 8.592, 16.01], [10.213, 2.899, 18.523], [2.58, 2.989, 23.384], [6.932, 3.045, 18.237], [10.256, 8.442, 19.977], [1.107, 6.491, 21.997], [4.937, 8.18, 20.201], [1.105, 9.992, 21.997], [8.791, 6.476, 19.625], [2.576, 9.992, 23.387], [9.121, 8.241, 23.753], [4.343, 4.584, 16.807], [6.258, 1.12, 18.402], [3.871, 1.242, 23.759], [3.836, 2.988, 21.802], [3.745, 6.608, 16.316], [6.356, 6.492, 22.0], [1.434, 4.738, 23.81], [10.492, 8.242, 22.283], [5.247, 4.738, 22.286], [7.798, 6.921, 13.496], [10.39, 6.511, 18.341], [7.344, 1.105, 16.481], [9.077, 9.992, 21.796], [1.986, 9.963, 17.941], [5.0, 1.303, 20.099], [6.681, 8.24, 23.813], [10.349, 0.986, 20.234], [7.34, 6.748, 17.971], [1.428, 1.244, 23.812], [4.885, 4.684, 19.716], [0.909, 1.303, 18.534], [2.314, 6.331, 17.98], [3.874, 4.74, 23.755], [9.121, 1.236, 23.756], [8.835, 4.742, 17.949], [7.371, 2.843, 15.548], [0.987, 8.138, 18.319], [1.572, 9.822, 15.782], [2.826, 8.302, 15.898], [6.228, 8.316, 18.609], [9.29, 3.289, 15.739], [2.773, 2.937, 15.46], [0.694, 4.481, 16.461], [0.898, 1.307, 16.268], [0.627, 3.117, 13.808], [7.42, 9.88, 18.239], [6.898, 4.711, 16.105], [0.997, 2.92, 15.501], [8.878, 6.634, 11.143], [9.757, 0.105, 17.993], [5.555, 2.377, 13.143], [10.551, 8.726, 16.496], [4.83, 6.853, 18.027], [7.728, 1.318, 19.847], [2.459, 8.2, 19.765], [8.682, 9.996, 16.386], [10.153, 9.844, 13.286], [10.122, 8.124, 12.992]]}, "run_times": ["melt and quench of 2 cells with the learned potential PET-MAD, 64 runs (168 atoms): 3,478 to 8,667 s each on 4 vCPUs (AMD EPYC).", "r²SCAN relaxation, 128 runs (168 atoms): 98 to 833 s each on 16 vCPUs (AMD EPYC, Intel Xeon).", "HSE06 single point, 4 runs (168 atoms): 520 to 907 s each on 16 vCPUs (AMD EPYC, Intel Xeon)."]}